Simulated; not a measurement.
{"property": "migration barrier of a dopant or an impurity", "host": "AlAs", "host_structure": "zinc-blende", "guest": "Sn", "defect": "interstitial Sn", "charge": 0, "unpaired_electrons": 0, "choice_of_charge": "A rough first look in r²SCAN tried the charges +4, +2 and 0. This one was taken as the lowest of those over part of the gap. It needn't be the stable one at a given Fermi level.", "definition": "The highest point of the lowest path that was found on which the guest can travel without end in at least one direction, counted from the defect's lowest form (a form is a relaxed local minimum), at a fixed charge and spin. As for diffusion in equilibrium, the path needn't pass through that form, though a guest that starts there has to get out of it first. The guest may take a host atom's site while that atom stays beside it (within 3.3 Å for the lowest form, unless the path has a lower one, and about 4.7 Å on the way, or 0.3 Å more in the larger cell). It leaves out the energy to form the defect, and any trapping at others.", "method": "Plane-wave PAW DFT in our DFT code, on the host's r²SCAN lattice, with the supercell fixed and all atoms free. Forms were relaxed from many starts and joined by climbing-image elastic bands, in r²SCAN at 420 eV, in 64 sites with 2×2×2 k-points. The search then went on from its low forms and hops in 216 sites with one mean-value k-point. In all it took 120 relaxations and 86 bands in r²SCAN. r²SCAN's barrier is from single points on the deciding structures, at 520 eV with 2×2×2 k-points. HSE06's adds to each of those the change from r²SCAN to HSE06 in the 64-site cell, where both relaxed the forms and the bands. HSE06 had no search of its own. The barrier has no spin polarisation. Single points at 420 eV, with the searches' k-points, then tested the lowest form and the highest saddle against r²SCAN's triplet and, if that lay under 2.5 eV above, against a start with opposite spins. Warnings about magnetism can come from those. There is no zero-point, thermal, spin–orbit or added dispersion term.", "known_errors": "Against measured barriers of interstitials, r²SCAN missed 13 in covalent semiconductors, mostly silicon, by 0.11 eV on average (at worst 0.75 too low); 5 of H, Li and He in TiO₂, SnO₂ and In₂O₃ by 0.42 eV on average (at worst 1.15 too low); and 10 loosely measured ones, most in nitrides, by 0.43 eV on average (at worst 1.15 too low). HSE06 did about as well. None was of a halogen or in HfO₂, ZrO₂ or Al₂O₃, and a measured barrier can include trapping or be along a harder direction. The search can miss a lower form or path. A second one, with other random starts and twice the effort, moved 3 of 97 barriers by over 0.1 eV. VASP, on the same structures, came within 0.02 eV of 18 r²SCAN barriers of closed-shell defects in hosts with a gap, on average, and 0.11 at worst.", "migration_barrier_eV": {"r2SCAN": 0.82, "HSE06": 0.86}, "r2SCAN_barrier_is_for_travel": "in all three dimensions", "directions": {"about": "These are r²SCAN's as relaxed, and those by extent count from form A. Directions and planes are in the conventional cell, and stand for their equivalents, which together may span more dimensions than one path does. All but the lowest had a lighter search, and so are upper bounds.", "r2SCAN_barriers_by_extent_of_travel_eV": {"in all three dimensions": 0.85}}, "path": {"about": "Structures and energies here are r²SCAN's as relaxed, before the final single points, and energies count from form A. A letter stands for all of a form's copies by symmetry, and a hop may be taken either way. Up to five of the lowest forms are listed, with those on the path. Other atoms than those named may lie well off their sites.", "forms": {"A": {"r2SCAN_energy_eV": 0.0, "is": "Sn between the sites, with a displaced Al atom 2.9 Å from it. Nearest to the guest are 3 As at 2.59 to 2.74 Å and 4 Al at 2.88 to 2.99 Å."}, "B": {"r2SCAN_energy_eV": 0.22, "is": "Sn on a site of As, with a displaced As atom 2.7 Å from it. Nearest to the guest are 4 Al at 2.58 to 2.84 Å and 1 As at 2.68 Å."}, "C": {"r2SCAN_energy_eV": 0.23, "is": "Sn between the sites. Nearest to the guest are 1 Al at 2.48 Å, 1 As at 2.58 Å, 1 Al at 2.76 Å and 2 As at 3.04 to 3.05 Å."}, "D": {"r2SCAN_energy_eV": 0.4, "is": "Sn 0.6 Å from a site of As, with a displaced As atom 2.5 Å from it. Nearest to the guest are 1 As at 2.50 Å, 2 Al at 2.55 to 2.58 Å and 1 Al at 3.09 Å."}, "E": {"r2SCAN_energy_eV": 0.44, "is": "Sn between the sites. Nearest to the guest are 1 Al at 2.47 Å, 2 As at 2.64 to 2.65 Å and 3 Al at 2.99 to 3.03 Å."}}, "hops": [{"hop": 1, "between": ["C", "A"], "largest_moves": "Al by 0.8 Å and Sn by 0.5 Å", "r2SCAN_energies_along_it_eV": [0.23, 0.26, 0.2, 0.05, 0.0]}, {"hop": 2, "between": ["C", "D"], "largest_moves": "Sn by 1.2 Å and As by 1.2 Å", "r2SCAN_energies_along_it_eV": [0.23, 0.35, 0.44, 0.44, 0.41]}, {"hop": 3, "between": ["D", "D"], "largest_moves": "As by 1.3 Å and Sn by 0.8 Å", "r2SCAN_energies_along_it_eV": [0.38, 0.53, 0.85, 0.61, 0.43, 0.38], "is_the_highest": true}, {"hop": 4, "between": ["B", "D"], "largest_moves": "As by 1.3 Å and Sn by 0.6 Å", "r2SCAN_energies_along_it_eV": [0.22, 0.36, 0.54, 0.45, 0.38]}, {"hop": 5, "between": ["B", "B"], "largest_moves": "As by 2.1 Å", "r2SCAN_energies_along_it_eV": [0.17, 0.3, 0.57, 0.68, 0.59, 0.29, 0.19]}, {"hop": 6, "between": ["C", "C"], "largest_moves": "Al by 1.4 Å and Sn by 1.1 Å", "r2SCAN_energies_along_it_eV": [0.23, 0.42, 0.45, 0.49, 0.39, 0.28]}], "a_sequence_of_hops_that_repeats": [1, 2, 3, 4, 5, 4, 2, 6, 1], "at_the_highest_saddle": "Nearest to the guest are 3 Al at 2.52 to 2.68 Å and 1 As at 2.57 Å."}, "r2SCAN_as_relaxed_by_sites_in_the_supercell_eV": {"64": 0.91, "216": 0.85, "64, for the larger cell's form and saddle": 0.91}, "structures": {"about": "The cells are the host's r²SCAN ones. The atoms are those within 4.5 Å of the guest, in Å from it, as r²SCAN relaxed them. The saddle needn't lie beside the lowest form.", "space_group": "F-43m (216)", "conventional_cell_ang": [[5.678, 0.0, 0.0], [0.0, 5.678, 0.0], [0.0, 0.0, 5.678]], "supercell_ang": [[0.0, 0.0, 17.034], [17.034, 0.0, 0.0], [0.0, 17.034, 0.0]], "lowest_form": ["Sn 0.00 0.00 0.00", "As -2.44 -0.62 -0.62", "As 0.76 2.57 -0.50", "As 0.77 -0.49 2.58", "Al 0.12 2.03 2.04", "Al -0.83 -1.98 -1.98", "Al 2.11 0.95 -1.88", "Al 2.12 -1.89 0.96", "As 0.64 -0.46 -3.31", "As 0.64 -3.31 -0.45", "As 3.55 -0.42 -0.41", "As -2.24 2.49 2.49", "Al -3.68 -1.90 1.03", "Al -3.68 1.03 -1.90", "Al -0.82 3.89 -1.86", "Al -0.82 -1.86 3.89"], "highest_saddle": ["Sn 0.00 0.00 0.00", "Al -1.20 -1.87 1.20", "As 1.76 0.62 -1.76", "Al -0.80 1.39 -2.15", "Al 2.15 1.39 0.80", "As -2.38 -0.07 2.38", "Al 2.20 -1.68 -2.20", "As -2.23 2.78 -0.61", "As 0.61 2.78 2.23", "As -2.33 -3.03 -0.60", "As 0.60 -3.03 2.33", "Al -3.66 1.35 0.81", "Al -0.81 1.35 3.66", "As -2.24 -0.09 -3.47", "As 3.47 -0.09 2.24", "Al -0.82 4.20 0.82", "Al -3.65 -1.48 -2.01", "Al 2.01 -1.48 3.65"]}, "warnings_in_any_run_including_those_set_aside": {"cutoff_below_recommended": "The cutoff of 420 eV is below the recommended 500 eV.", "neb_end_point": "The last end point has a residual force of 0.0748 eV/Å, so the barrier from this end point is underestimated.", "lost_moment": "An atom or the cell lost its initial magnetic moment."}, "run_times": ["a first look at one charge, with several r²SCAN relaxations side by side, in our DFT code (65 atoms): 498 s on 16 vCPUs (AMD EPYC).", "a stretch of the search, which is many r²SCAN relaxations and elastic bands, in our DFT code, 7 runs (65 to 217 atoms): 1,758 to 7,469 s each on 16 vCPUs (AMD EPYC).", "r²SCAN single point, in our DFT code, 2 runs (65 atoms): 50 s each on 16 vCPUs (AMD EPYC).", "r²SCAN single point, at the higher cutoff and on the finer mesh, in our DFT code, 6 runs (217 atoms): 250 to 389 s each on 16 vCPUs (AMD EPYC).", "relaxations in r²SCAN and then in HSE06, in our DFT code (65 atoms): 196 s on 16 vCPUs (AMD EPYC).", "elastic bands in r²SCAN and then in HSE06, with their ends' relaxations, in our DFT code, 5 runs (65 atoms): 861 to 1,112 s each on 16 vCPUs (AMD EPYC).", "HSE06 single point, in our DFT code (65 atoms): 142 s on 16 vCPUs (AMD EPYC).", "r²SCAN single points that test a closed shell against spin-polarised states, in our DFT code (217 atoms): 1,519 s on 16 vCPUs (AMD EPYC).", "r²SCAN and HSE06 single points that test a closed shell against spin-polarised states, in our DFT code, 2 runs (65 atoms): 867 to 1,003 s each on 16 vCPUs (AMD EPYC)."]}